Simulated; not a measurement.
{"formula": "Ni2Ru2Rh7", "space_group": "P-1", "property": "Bader charges", "method": {"name": "r²SCAN, with Bader's analysis of the density", "program": "our DFT code", "known_error": "In our tests on over 100 crystals, our DFT code's and VASP's mean charges of an element differed by 0.01 e in the median, and by about 0.3 e at most, in perchlorates, where our DFT code's match a calculation with all the electrons."}, "notes": ["A Bader charge is not an oxidation state: in a salt it's usually smaller, and in an alloy it also counts how the atoms share the space.", "Our own script averages the atoms' charges, and gives any maximum of the density on a bond between two like atoms of a non-metal or metalloid to those atoms.", "Electrons between the atoms, as in an electride, count as an atom's unless the density has a maximum there.", "The remaining notes are on the crystal's structure and ground state.", "r²SCAN can give a metal moments that are too large, or that the real one lacks, and can choose the wrong order."], "caution": "The crystal's structure or ground state is in some doubt; see the notes after the results.", "structure": {"cell": {"a": 4.587, "b": 5.919, "c": 5.945, "alpha": 107.24, "beta": 97.43, "gamma": 105.07}, "sites": [["Ni", "2i", 0.088, 0.3658, 0.8229], ["Ru", "2i", 0.3705, 0.4597, 0.2784], ["Rh", "1a", 0, 0, 0], ["Rh", "2i", 0.1798, 0.7212, 0.6405], ["Rh", "2i", 0.2707, 0.0946, 0.4594], ["Rh", "2i", 0.453, 0.8082, 0.09]], "relaxed_in": "r²SCAN", "starting_structure": "a calculated one from the Alexandria database"}, "values": {"mean_charges_e": {"Ni": 0.16, "Ru": 0.17, "Rh": -0.09}, "mean_basin_volumes_Å3": {"Ni": 10.5, "Ru": 13.5, "Rh": 13.9}}, "ground_state": {"method": "r²SCAN", "program": "our DFT code", "energy_above_hull_meV_per_atom": 49, "magnetic_order": "ferromagnetic", "kind_of_order_is_decided_in_this_method": false}, "notes_on_the_results": {"notes": ["The remaining notes are on the crystal's structure and ground state.", "The magnetic order is undecided, since the lowest states are too close to rank with confidence."]}, "run_times": {"this_property": ["Our DFT code, r²SCAN single point with Bader charges (11 atoms, 672 k-points, spin-polarised): 2.5 min on 16 vCPUs (Intel Xeon)."]}}